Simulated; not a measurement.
{"formula": "Y6Sn2TeSe3", "space_group": "C2/m", "property": "Mössbauer parameters", "of": {"nucleus": "119Sn"}, "method": {"name": "r²SCAN+rVV10", "program": "dft", "known_error": "In our tests its isomer shifts missed 27 measured ones by 0.12 mm/s on average, and its splittings were typically a quarter off, and too large for tin(II)."}, "notes": ["The parameters are for atoms at rest. Velocities are for the γ ray of 23.87 keV. The splitting has the sign of eQVzz, for the excited level's tabulated quadrupole moment Q of −132 mb (Stone, IAEA, INDC(NDS)-0833, 2021).", "The isomer shift is against CaSnO₃ or SnO₂, from the density at the nucleus by a straight line that is fitted to the measured shifts of 27 sites. How well it ranks similar crystals hasn't been tested.", "Spin–orbit coupling is left out, which can move the gradients at and beside Sn and Te. In our tests it moved some heavy elements' by next to nothing, and Bi's in Bi₂Se₃ by over half."], "structure": {"cell": {"a": 18.397, "b": 4.229, "c": 8.462, "beta": 102.87}, "sites": [["Y", "4i", 0.1654, 0, 0.5863], ["Y", "4i", 0.1715, 0, 0.0859], ["Y", "4i", 0.499, 0, 0.7336], ["Sn", "4i", 0.3335, 0, 0.6672], ["Te", "2a", 0, 0, 0], ["Se", "2c", 0, 0, 0.5], ["Se", "4i", 0.3359, 0, 0.1651]], "relaxed_in": "r²SCAN+rVV10", "starting_structure": "a calculated one from the Alexandria database"}, "values": {"sites": {"Sn": {"isomer_shift_mm_per_s": 1.87, "quadrupole_splitting_mm_per_s": -0.02, "Vzz_1e21_V_per_m2": 0.25, "asymmetry": 0.2, "Vzz_axis": "at 52° to its shortest bond (to Y)"}}}, "ground_state": {"method": "r²SCAN+rVV10", "program": "dft", "energy_above_hull_meV_per_atom": 31, "magnetic_order": "none"}, "notes_on_the_results": {"notes": ["By Löwdin's projections, Sn's valence shell holds 1.36 s and 3.37 p electrons, of which the p orbital along the axis of Vzz holds 1.12 electrons, and the two across it 1.13 each on average. These counts move charge from anions to cations, so they compare only between sites with like neighbours, and to about 0.03 electron. In our tests an imbalance of under 0.2 electron followed the gradient poorly. In a few test crystals an s electron was worth about +3.6 mm/s of shift, and a p electron −0.4."]}, "run_times": {"this_property": ["r²SCAN+rVV10 single point with electric field gradients, 2 runs (12 atoms): 22 s (288 k-points) and 33 s (648 k-points) on 16 vCPUs (AMD EPYC).", "r²SCAN+rVV10 single point (12 atoms, 288 k-points): 24 s on 16 vCPUs (AMD EPYC).", "Together these used 21 vCPU-minutes."]}}